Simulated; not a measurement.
{"step": "Al(CH3CH(CH2)CH3)3* → Al(CH3CH(CH2)CH3)2* + CH3CH(CH2)CH3*", "covered_by": "Al*, 29 in the cell, or 15.9 a nm²", "abbreviations": {"CH3CH(CH2)CH3": "isobutyl, C4H9"}, "face": "θ-CuAl₂(001)", "about": "Part of a network of reactions for the thermal atomic layer deposition of CuAl2 on itself. The slab was cut from the crystal at rev-vdW-DF2's lattice (a = 6.044, c = 4.870 Å), and is 7.1 Å thick, with its lowest 55% of atoms held and Al outermost. In rev-vdW-DF2 it had the lowest surface energy of 29 endings of 9 low-index faces that aren't polar, each in its smallest cell, at chemical potentials midway between those of the film's equilibria with its two neighbouring solids. In rev-vdW-DF2's tests of this slab with Cl, CO and an adatom, a finer k-mesh than the energies' moved an energy of adsorption by up to 0.07 eV (5.8%), a wider cell (where the site was the same) by 0.02 eV (1.8%), and more held layers by 0.10 eV (8.0%), where the percentages are of those energies' mean size. The film is taken to be this form of the crystal, though it may grow in another, or be amorphous.", "method": "Plane-wave PAW DFT in our DFT code. rev-vdW-DF2 made the structures and vibrations, from starts that learned potentials proposed, and r²SCAN+rVV10, optB88-vdW and RPBE are single points on those structures. optB88-vdW is close kin to rev-vdW-DF2, so their agreement shows little. RPBE has no dispersion, so it binds large fragments too weakly, to the slab and to each other. A star marks what is adsorbed. Energies are electronic, with no zero-point energy unless they say so. PET-MAD ran with D3 dispersion. The slab is Al80Cu30, with its lowest 60 atoms held, in a cell of 1.83 nm² by 27.5 Å, with a dipole correction. Its k-mesh is 2×2 shifted for structures and 3×3 for energies, which are extrapolated from a Gaussian smearing of 0.2 eV. Each energy had a search for lower electronic states. rev-vdW-DF2's also tested for a magnet, and the other methods have spin only where it found one. In a bond or a structure the slab's atoms are marked (s) and the layer's (l), and z is from the slab's highest atom under the layer alone. Atoms count as bonded within 1.22 times the sum of their covalent radii plus 0.1 Å, and hollows of different stacking aren't told apart. Wavenumbers are with the slab held still, so by the reduced mass the stretch of a bond to one of its atoms is too low, by up to about half where that atom is much the lighter. The layer is held still too, so the stretch of a heavy atom's bond to one of its light atoms can be several times too low. The layer serves as the surface. Its atoms stay near their places in the lowest arrangement found in which all touch the slab, and none of the slab's moves by over about 1.8 Å. Each energy is taken against that layer alone. Whatever the equation names is added to the whole layer. Whether such a layer would form, or last at a process's temperature, isn't tested here. Each reactant and product is at its lowest found, in a cell of its own with the whole layer.", "the_layer_alone_in_rev-vdW-DF2": {"copies_by_their_bonds": {"Al to 4 Al and 1 Cu": 9, "Al to 2 Al": 7, "Al to 1 Al": 7, "no bond to the slab": 3, "Al to 3 Al": 2, "Al to 3 Al and 1 Cu": 1}, "contacts_of_bonding_length_between_copies": {"Al–Al": 73}}, "search": "The learned potential PET-MAD began 18 scans and 40 guesses with the bonds half made, and refined the lowest. DFT tried 4 of its lowest paths, and a lower one may exist. Moves between sites are taken to be faster than the step.", "known_errors": ["Against 15 barriers of small molecules on Ru, Rh, Ir and NiAl, derived from measurements (three are those of functionals that match molecular beams, one of them RPBE), the mean absolute error was 0.41 eV (46% of the mean size) in rev-vdW-DF2, 0.50 (55%) in r²SCAN+rVV10, 0.35 (39%) in optB88-vdW and 0.16 (18%) in RPBE. On average rev-vdW-DF2 put the 7 from the gas 0.56 eV (77%) too low, the 5 splittings on the surface 0.29 eV (31%) too low and the 3 recombinations 0.28 eV (22%) too high. In rev-vdW-DF2, 29 differences between them of over 0.2 eV (0.87 on average) were 58% off, and 86% had the right sign. So rev-vdW-DF2 missed our pass mark (0.2 eV and 25%, with differences under 50% off and 85% right in sign). RPBE met it. Trends between faces are barely tested. No measured case had a halogen, a precursor or a large ligand, or was on Mo or a silicide.", "In all 26 whole reactions that were checked against tabulated enthalpies (of metal halides, carbonyls and RuO₄), all four methods put the way from the gaseous precursor to the film too far uphill, by a mean 1.6 to 1.9 eV a molecule (47% to 57% of the mean size). Their spread doesn't show this error, and how it's shared among the steps is unknown.", "That check is of clean faces. Among spectators only two values were checked, water's binding among O on Ru and CO's barrier to burning among O on Rh (with 0.44 of a layer, against the measured 0.5), and the mean absolute error was 0.18 eV (20% of the mean size) in rev-vdW-DF2, 0.33 (37%) in r²SCAN+rVV10, 0.18 (21%) in optB88-vdW and 0.27 (30%) in RPBE. These are too few for a pass.", "A lower arrangement may exist. A fragment that is no step's reactant has seldom had such a start.", "Of 161 random states and tops on covered faces, a search twice as long from another seed found one lower by over 0.1 eV for 29 (18%), by 1.12 eV at most, and only a higher one for 25. It found one for 1 of the 2 that had none.", "In 14 random cases with no spin in the narrower cells, VASP's r²SCAN+rVV10 gave the saddles' heights over their two ends within 0.008 eV of this program's on average (1.0% of their mean size), and 0.04 eV at worst."], "outcome": "In DFT a rough band between a minimum of the reactants and one of the products showed no saddle above both, so the top is the highest minimum on it.", "top_above_the_reactants_eV": {"covered": {"rev-vdW-DF2": 0.02, "r²SCAN+rVV10": 0.06, "optB88-vdW": 0.0, "RPBE": -0.05, "range": "0.11 eV, of values near zero (0.06 eV without RPBE)"}}, "top_above_the_free_molecule_eV": {"covered": {"rev-vdW-DF2": -1.36, "r²SCAN+rVV10": -1.39, "optB88-vdW": -1.57, "RPBE": 0.26, "range": "1.83 eV, 160% of their mean size (0.21 eV without RPBE)", "signs": "differ, but only by RPBE's"}}, "rates": {"about": "By transition-state theory, at kT/h over the highest in free energy of the top and the two sides, with no tunnelling, diffusion or count of equivalent paths. Where two fragments meet, a constant is per site, and is to be multiplied by both coverages. The adsorbate's atoms vibrate harmonically on a rigid slab, with imaginary modes and those under 50 cm⁻¹ raised to that, which understates the entropy of what is loosely bound. They leave out the layer's own vibrations and the entropy of its arrangements. The products apart have no energy here, so no rise to them is counted.", "°C": [200, 300, 400], "forward": {"rev-vdW-DF2_zero_point_change_to_the_top_eV": -0.01, "rev-vdW-DF2_prefactor_over_the_top_at_300_°C_per_s": "2.5e+13", "log10_rate_constant_per_s": {"rev-vdW-DF2": [13.0, 13.1, 13.1], "r²SCAN+rVV10": [12.8, 13.0, 13.1], "optB88-vdW": [13.0, 13.1, 13.1], "RPBE": [13.0, 13.1, 13.1], "range": [0.2, 0.1, 0.0], "range_without_RPBE": [0.2, 0.1, 0.0]}}, "from_the_gas": {"about": "Of an ideal gas that is trapped at every collision, and then either leaves or takes this step, on 15 sites a nm².", "collisions_per_site_and_s_at_10_Pa": [5700.0, 5200.0, 4800.0], "log10_chance_per_collision": {"rev-vdW-DF2": [0.0, 0.0, 0.0], "r²SCAN+rVV10": [0.0, 0.0, 0.0], "optB88-vdW": [0.0, 0.0, 0.0], "RPBE": [-9.4, -8.6, -7.9], "range": [9.4, 8.6, 7.9], "range_without_RPBE": [0.0, 0.0, 0.0]}}}, "in_rev-vdW-DF2": {"apart": {"Al(CH3CH(CH2)CH3)3*": "Al to 2 Al; C to 1 Al"}, "along_the_path": {"before": {"eV_against_the_top_on_the_structures_mesh": -0.01, "parting_Al1–C28_Å": 2.62, "bonded": "Al to 2 Al; C to 1 Al"}, "top": {"eV_against_the_top_on_the_structures_mesh": 0.0, "parting_Al1–C28_Å": 3.26, "bonded": "Al to 1 Al; C to 1 Al"}, "after": {"eV_against_the_top_on_the_structures_mesh": 0.0, "parting_Al1–C28_Å": 3.26, "bonded": "Al to 1 Al; C to 1 Al"}}, "at_the_top": {"bonds_to_the_slab_Å": {"Al1–Al(l)": [2.6], "C28–Al(l)": [2.02]}, "own_bonds_Å": {"Al1–C2": 1.99, "C2–C5": 1.53, "C5–C7": 1.53, "C5–C11": 1.53, "Al1–C15": 1.99, "C15–C18": 1.54, "C18–C20": 1.53, "C18–C24": 1.53, "C28–C31": 1.54, "C31–C33": 1.53, "C31–C37": 1.53}, "bader_charge_e": "not given, as its basins were doubtful", "work_function_eV": {"the_layer_alone": 4.29, "with_it": 4.03}, "wavenumbers_cm-1": "27 37 41 48 54 56 66 70 71 73 76 103 108 134 138 158 174 204 234 243 244 249 272 274 290 322 342 362 364 375 397 408 482 538 551 593 608 627 669 788 795 797 891 894 895 923 926 934 935 938 952 977 982 996 1006 1031 1035 1136 1139 1145 1148 1156 1165 1175 1180 1181 1290 1294 1295 1299 1299 1313 1339 1342 1343 1355 1358 1360 1370 1382 1387 1419 1423 1424 1427 1433 1433 1435 1442 1444 1446 1446 1447 2835 2848 2868 2872 2878 2887 2889 2896 2902 2908 2913 2916 2919 2927 2950 2958 2959 2966 2967 2973 2983 2984 2986 2991 2991 2991 2998", "structure_Å": "Al1 0.00 0.00 5.46; C2 1.20 0.68 6.90; H3 0.53 1.24 7.58; H4 1.46 -0.24 7.46; C5 2.47 1.50 6.62; H6 2.92 1.78 7.59; C7 2.15 2.80 5.88; H8 3.06 3.41 5.73; H9 1.74 2.58 4.87; H10 1.41 3.41 6.42; C11 3.50 0.67 5.86; H12 3.74 -0.27 6.39; H13 3.13 0.40 4.85; H14 4.44 1.23 5.72; C15 -1.39 -1.32 6.01; H16 -1.49 -1.29 7.11; H17 -2.38 -1.05 5.60; C18 -1.01 -2.74 5.56; H19 -1.04 -2.76 4.45; C20 -2.01 -3.79 6.06; H21 -2.00 -3.83 7.16; H22 -3.03 -3.55 5.73; H23 -1.75 -4.79 5.68; C24 0.42 -3.10 5.98; H25 0.68 -4.13 5.69; H26 0.54 -3.01 7.07; H27 1.17 -2.44 5.50; C28 -1.62 2.83 5.46; H29 -1.09 3.76 5.71; H30 -1.23 2.08 6.19; C31 -3.13 2.99 5.69; H32 -3.56 3.59 4.86; C33 -3.42 3.76 6.98; H34 -4.50 3.88 7.14; H35 -3.01 3.21 7.85; H36 -2.96 4.76 6.96; C37 -3.85 1.64 5.69; H38 -3.67 1.08 4.76; H39 -3.49 1.01 6.53; H40 -4.94 1.76 5.81; Al(l) 0.11 0.16 2.87; Al(l) -1.12 2.51 3.53"}}, "notes": ["On the clean face's lowest proposed path DFT found no saddle, as it only falls towards the products, so there is no top to compare.", "Where a top lies below the reactants or the products, the barrier is only the rise to the higher of those.", "In RPBE the reactant lies above the free molecule at this structure, so barriers and rates from that state mean little there."], "doubts": ["Some of these results are doubtful; see the notes after them."], "notes_on_the_results": {"doubts": ["Al(CH3CH(CH2)CH3)3* moves an atom of the slab or the layer by 1.55 Å, so it doesn't simply lie on the face as that was cut.", "Al(CH3CH(CH2)CH3)3* is 0.17 eV higher in rev-vdW-DF2 in the lowest pose found with no bond past the usual limit.", "In rev-vdW-DF2 3 of 5 starts of Al(CH3CH(CH2)CH3)3* didn't stay as they were. The lowest of those became Al(CH3CH(CH2)CH3)2* + CH3CH(CH2)CH3*, 0.04 eV below the given state, which may be short-lived.", "The top moves an atom of the slab or the layer by 1.58 Å, so it doesn't simply lie on the face as that was cut."]}, "run_times": ["a search for a fragment's layers with the learned potential PET-MAD (140 atoms): 4,751 s on 16 vCPUs (AMD EPYC).", "anneals by molecular dynamics, and relaxations with a learned potential, and not DFT (139 atoms): 157 s on one shared H100.", "relaxations with a learned potential, and not DFT (139 atoms): 3 s on one shared H100.", "rev-vdW-DF2 relaxation of a slab in our DFT code, 5 runs (139 atoms): 76 to 565 s each on 16 vCPUs (AMD EPYC, Intel Xeon).", "rev-vdW-DF2 single point on a slab in our DFT code, with a search for lower electronic states, 4 runs (139 to 179 atoms): 48 to 547 s each on 16 vCPUs (AMD EPYC, Intel Xeon).", "a search for a fragment's poses with the learned potential PET-MAD (179 atoms): 3,282 s on 16 vCPUs (AMD EPYC).", "a search for a step's saddles with the learned potential PET-MAD (179 atoms): 2,497 s on 16 vCPUs (Intel Xeon).", "rev-vdW-DF2 search for a saddle and its ends in our DFT code, with the learned potential PET-MAD choosing the steps (179 atoms): 4,910 s on 16 vCPUs (Intel Xeon).", "r²SCAN+rVV10 single point on a slab in our DFT code, with a search for lower electronic states, 2 runs (139 to 179 atoms): 341 to 671 s each on 16 vCPUs (AMD EPYC, Intel Xeon).", "optB88-vdW single point on a slab in our DFT code, with a search for lower electronic states, 2 runs (139 to 179 atoms): 62 to 101 s each on 16 vCPUs (AMD EPYC).", "RPBE single point on a slab in our DFT code, with a search for lower electronic states, 2 runs (139 to 179 atoms): 63 to 85 s each on 16 vCPUs (AMD EPYC).", "rev-vdW-DF2 force constants of an adsorbate by finite differences in our DFT code, 7 runs (179 atoms): 1,064 to 3,532 s each on 16 vCPUs (AMD EPYC, Intel Xeon)."]}